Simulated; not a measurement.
{"formula": "Cs2Cd2Po2S", "space_group": "C2/m", "property": "Bader charges", "method": {"name": "r²SCAN+rVV10, with Bader's analysis of the density", "program": "our DFT code", "known_error": "In our tests on over 100 crystals, our DFT code's and VASP's mean charges of an element differed by 0.01 e in the median, and by about 0.3 e at most, in perchlorates, where our DFT code's match a calculation with all the electrons."}, "notes": ["A Bader charge is not an oxidation state: in a salt it's usually smaller, and in an alloy it also counts how the atoms share the space.", "Our own script averages the atoms' charges, and gives any maximum of the density on a bond between two like atoms of a non-metal or metalloid to those atoms.", "The values leave out spin–orbit coupling.", "The remaining notes are on the crystal's structure and ground state.", "Nearly all the compounds of Po from which the hull is built are copies of like elements' compounds, so a missing competing phase is likelier than usual.", "Without spin–orbit coupling, the gap in r²SCAN+rVV10 of a compound of Pb, Bi or Po can be far wider than the real one, as it is in PbTe and Bi₂Te₃.", "With spin–orbit coupling a gap in r²SCAN+rVV10 is usually too narrow, so it needn't be nearer the real one than the gap without."], "structure": {"cell": {"a": 14.79, "b": 4.736, "c": 8.998, "beta": 121.5}, "sites": [["Cs", "4i", 0.447, 0, 0.6915], ["Cd", "4i", 0.1866, 0, 0.0703], ["Po", "4i", 0.1878, 0, 0.7358], ["S", "2a", 0, 0, 0]], "relaxed_in": "r²SCAN+rVV10", "starting_structure": "a guess, made by putting other elements into another crystal's structure, with its cell estimated from like compounds, by learned potentials and a fit to DFT's volumes"}, "values": {"mean_charges_e": {"Cs": 0.77, "Cd": 0.6, "Po": -0.78, "S": -1.17}, "mean_basin_volumes_Å3": {"Cs": 40.3, "Cd": 23.8, "Po": 53.0, "S": 33.6}}, "ground_state": {"method": "r²SCAN+rVV10", "program": "our DFT code", "energy_above_hull_meV_per_atom": 4, "magnetic_order": "none"}, "run_times": {"this_property": ["Our DFT code, r²SCAN+rVV10 single point with Bader charges (7 atoms, 144 k-points): 45 s on 4 vCPUs (Intel Xeon)."]}}